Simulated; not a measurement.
{"formula": "Ag6CdF12", "space_group": "R-3", "property": "electric field gradients and quadrupole couplings", "method": {"name": "r²SCAN", "program": "dft", "known_error": "In our tests on 74 crystals, none a known magnet or with a U, 83 quadrupole couplings lay typically 10% from the measured ones, but small ones can be far off, and in four salts with nearly degenerate d orbitals Fe's Mössbauer splittings were mostly 1.6 to 3 times too large."}, "notes": ["The gradients are for atoms at rest. Vzz is the tensor's principal value of largest size. A site's number counts its element's sites in the structure's order.", "The gradients are those of the magnetic state, whose order, uneven filling of the orbitals or slight distortion can give a site a gradient or an asymmetry that the structure's symmetry forbids. Where it makes a site's atoms differ, the largest is given.", "The remaining notes are on the crystal's structure and ground state.", "Without a U, r²SCAN can turn an insulating oxide or halide with moments into a metal.", "r²SCAN can give a metal moments that are too large, or that the real one lacks, and can choose the wrong order."], "caution": "Some of these results are doubtful; see the notes after them.", "structure": {"cell": {"a": 10.113, "c": 9.566}, "sites": [["Ag", "18f", 0.0391, 0.2593, 0.6539], ["Cd", "3a", 0, 0, 0], ["F", "18f", 0.0146, 0.1901, 0.8753], ["F", "18f", 0.0094, 0.2171, 0.3898]], "relaxed_in": "r²SCAN", "starting_structure": "a calculated one from the Alexandria database"}, "values": {"sites": {"Ag": {"Vzz_1e21_V_per_m2": 10.3, "asymmetry": 0.5, "Vzz_axis": "towards a neighbouring F"}, "Cd": {"Vzz_1e21_V_per_m2": 2.2, "asymmetry": 0.0}, "F1": {"Vzz_1e21_V_per_m2": -6.88, "asymmetry": 0.66}, "F2": {"Vzz_1e21_V_per_m2": 8.66, "asymmetry": 0.61}}}, "ground_state": {"method": "r²SCAN", "program": "dft", "energy_above_hull_meV_per_atom": 38, "magnetic_order": "ferromagnetic"}, "notes_on_the_results": {"notes": ["By Löwdin's projections, Ag's d orbitals hold 9.55 electrons, and dxy + dx²−y² − (dxz + dyz)/2 − dz² is +0.34, with z along the axis of Vzz. These counts move charge from anions to cations, so they compare only between sites with like neighbours, and to about 0.03 electron. A positive imbalance makes Vzz more positive, but uneven p orbitals, which aren't counted, often outweigh it.", "At Cd, F1 and F2, a coarser mesh of k-points may change the gradient by up to a quarter, or by 0.04 × 10²¹ V/m² where it is small."]}, "run_times": {"this_property": ["r²SCAN single point with electric field gradients, 2 runs (19 atoms, spin-polarised): 24 s (325 k-points) and 2.9 min (800 k-points) on 16 vCPUs.", "r²SCAN single point (19 atoms, 432 k-points, spin-polarised): 1.8 min on 16 vCPUs (Intel Xeon).", "Together these used 81 vCPU-minutes."]}}